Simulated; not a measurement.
{"formula": "NiIr3", "space_group": "I4/mmm", "property": "Bader charges", "method": {"name": "r²SCAN, with Bader's analysis of the density", "program": "our DFT code", "known_error": "In our tests on over 100 crystals, our DFT code's and VASP's mean charges of an element differed by 0.01 e in the median, and by about 0.3 e at most, in perchlorates, where our DFT code's match a calculation with all the electrons."}, "notes": ["A Bader charge is not an oxidation state: in a salt it's usually smaller, and in an alloy it also counts how the atoms share the space.", "Our own script averages the atoms' charges, and gives any maximum of the density on a bond between two like atoms of a non-metal or metalloid to those atoms.", "Electrons between the atoms, as in an electride, count as an atom's unless the density has a maximum there.", "The values leave out spin–orbit coupling.", "The remaining notes are on the crystal's structure and ground state.", "r²SCAN can give a metal moments that are too large, or that the real one lacks, and can choose the wrong order."], "caution": "The crystal's structure or ground state is in some doubt; see the notes after the results.", "values": {"mean_charges_e": {"Ni": 0.4, "Ir": -0.13}, "mean_basin_volumes_Å3": {"Ni": 9.4, "Ir": 14.8}}, "structure": {"cell": {"a": 3.771, "c": 15.174}, "sites": [["Ni", "4e", 0, 0, 0.1224], ["Ir", "4c", 0, 0.5, 0], ["Ir", "4d", 0, 0.5, 0.25], ["Ir", "4e", 0, 0, 0.3735]], "relaxed_in": "r²SCAN", "starting_structure": "a calculated one from the Alexandria database"}, "ground_state": {"method": "r²SCAN", "program": "our DFT code", "energy_above_hull_meV_per_atom": 58, "magnetic_order": "ferromagnetic"}, "notes_on_the_results": {"notes": ["The remaining notes are on the crystal's structure and ground state.", "Another structure of this formula, one from the Materials Project in space group I4/mmm too but with its atoms arranged differently, lies 39 meV per atom below the crystal."]}, "run_times": {"this_property": ["Our DFT code, r²SCAN single point with Bader charges (8 atoms, 784 k-points, spin-polarised): 83 s on 4 vCPUs (Intel Xeon)."]}}